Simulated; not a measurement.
{"formula": "Sr2GaSnN", "space_group": "P2_1/m", "property": "relaxed structure and formation energy", "method": {"name": "r²SCAN+rVV10", "program": "dft", "known_error": "On compounds with a large volume per atom in our tests, it missed measured formation enthalpies by 0.06 eV per atom and volumes by 1.7% on average. Its competing phases and elements may have used any of our builds. Put on one zero, their energies agreed within 0.13 meV per atom in nine of ten, but about one magnetic run in fifty ended in another state."}, "notes": ["A learned potential took the relaxation's first steps, and DFT finished it. No distortion of lower symmetry was looked for, except any that an order of spins or orbitals brings, so the crystal may be unstable against one.", "The values with spin–orbit coupling rest on a further run, with no atom moved. All the others leave it out.", "The hull is built from a list of measured and predicted phases of these elements, in the same method. Most of those were relaxed by a learned potential and then loosely by DFT, which in a few left the potential's cell as it was.", "A label such as Sr1 counts that element's sites, in the structure's order.", "Our list of phases has no other structure of this formula, so none was compared."], "caution": "Some of these results are doubtful; see the notes after them.", "values": {"formation_energy_eV_per_atom": -0.818, "energy_above_hull_meV_per_atom": 0, "cohesive_energy_eV_per_atom": 3.85, "band_gap_eV": 0.0, "states_at_fermi_level_per_eV_per_atom": 0.06, "unenhanced_sommerfeld_coefficient_mJ_per_K2_per_mol_of_atoms": 0.13, "density_g_per_cm3": 4.96, "volume_Å3_per_atom": 25.27, "magnetic_order": "none", "formation_energy_with_spin_orbit_eV_per_atom": -0.819, "band_gap_with_spin_orbit_eV": 0.0, "states_at_fermi_level_with_spin_orbit_per_eV_per_atom": 0.06, "dimensions_of_bonding": 3, "is_polar": false, "nearest_neighbours_Å": {"Ga–N": 1.87, "Sr–N": 2.49, "Ga–Sn": 2.61}, "neighbours": {"Sr1": "2 N at 2.76 Å (100° apart), 2 Ga at 3.26 Å and 3 Sn (1 at 3.47 and 2 at 3.50 Å) [1 more Sn at 3.70 Å]", "Sr2": "3 N (1 at 2.49 and 2 at 2.81 Å), 2 Ga at 3.28 Å and 2 Sn at 3.51 Å [1 more Sn at 3.73 Å]", "Ga": "1 N at 1.87 Å, 2 Sn at 2.61 Å and 4 Sr (2 at 3.26 and 2 at 3.28 Å)", "Sn": "2 Ga at 2.61 Å (108° apart) and 5 Sr (1 at 3.47, 2 at 3.50 and 2 at 3.51 Å) [2 more Sr at 3.70 to 3.73 Å]", "N": "1 Ga at 1.87 Å and 5 Sr (1 at 2.49, 2 at 2.76 and 2 at 2.81 Å) [NGaSr₅ octahedron, uneven bonds, angles 81 to 100°]"}, "shortest_distances_of_other_pairs_Å": {"Sr–Sr": 3.61}, "lowest_mixture_of_other_formulas": [{"formula": "Sr3Ga2N4", "space_group": "Pnna", "share_of_atoms": 0.45, "formation_energy_eV_per_atom": -0.855, "structure_is_from": "the Materials Project"}, {"formula": "Sr3Ga2Sn2", "space_group": "Immm", "share_of_atoms": 0.35, "formation_energy_eV_per_atom": -0.731, "structure_is_by_analogy": true}, {"formula": "SrSn", "space_group": "Cmcm", "share_of_atoms": 0.2, "formation_energy_eV_per_atom": -0.819, "structure_is_from": "the Materials Project"}], "energy_above_that_mixture_meV_per_atom": -13}, "structure": {"cell": {"a": 7.07, "b": 4.231, "c": 8.929, "beta": 108.89}, "sites": [["Sr", "2e", 0.1923, 0.25, 0.3707], ["Sr", "2e", 0.1966, 0.25, 0.9676], ["Ga", "2e", 0.5484, 0.25, 0.7615], ["Sn", "2e", 0.6799, 0.25, 0.2998], ["N", "2e", 0.8281, 0.25, 0.8333]], "relaxed_in": "r²SCAN+rVV10", "before_relaxation": {"source": "a calculated one, made by putting other elements into a structure from the Materials Project or the Crystallography Open Database and relaxing it with the learned potential PET-OMat", "space_group": "P2_1/m", "cell": {"a": 7.111, "b": 4.278, "c": 9.102, "beta": 109.03}, "sites": [["Sr", "2e", 0.194, 0.25, 0.3705], ["Sr", "2e", 0.1975, 0.25, 0.9681], ["Ga", "2e", 0.5486, 0.25, 0.7618], ["Sn", "2e", 0.6835, 0.25, 0.3008], ["N", "2e", 0.8299, 0.25, 0.8335]]}}, "notes_on_the_results": {"notes": ["The states at the Fermi level are averaged over about 0.1 eV. Its bands overlap so little that this average may be what gives it most of them, so they and the Sommerfeld coefficient are only rough.", "Through its 2 N, Sr1 shares an edge with 1 Sr, and corners with 6 Sr (Sr–N–Sr 98 to 174°). Through its 3 N, Sr2 shares edges with 3 Sr, and corners with 6 Sr (Sr–N–Sr 98 to 174°). That count leaves out Ga and Sn.", "The formation energy is relative to fcc Sr (ferromagnetic in r²SCAN+rVV10, unlike the real metal; the moments lower that metal by about 8 meV per Sr atom), α-Ga, grey Sn and N₂ molecules.", "The relaxed crystal is itself among the listed phases, one from Alexandria.", "No moments survive from a start with parallel spins.", "It has no gap, as the valence and conduction bands overlap, by at least 0.13 eV.", "With spin–orbit coupling it has no gap, as the valence and conduction bands overlap by at least 0.13 eV. Without it there is none, as they overlap by at least 0.13 eV. The two overlaps come from different k-points, so a change in them needn't all be the coupling's.", "Its bands, in r²SCAN+rVV10, touch or overlap only slightly, and that functional can close a real gap."]}, "run_times": {"relaxation_and_ground_state": ["r²SCAN+rVV10 single point, 2 runs (10 atoms): 13 s (120 k-points, light settings) and 15 s (36 k-points, spin-polarised) on 4 vCPUs (AMD EPYC).", "r²SCAN+rVV10 single point, 2 runs (10 atoms): 12 s (120 k-points, spin-polarised, light settings) and 14 s (360 k-points) on 16 vCPUs (AMD EPYC).", "r²SCAN+rVV10 relaxation (10 atoms, 144 k-points, 6 steps): 16 s on 16 vCPUs (AMD EPYC).", "r²SCAN+rVV10 single point with band energies, 3 runs (10 atoms, 180 k-points): from 11 s (bands at 20 k-points) to 13 s (bands at 24 k-points) on 16 vCPUs (AMD EPYC), summing to 37 s.", "r²SCAN+rVV10 single point with density of states (10 atoms, 72 k-points, 576-point k-mesh for the density of states): 9 s on 16 vCPUs (AMD EPYC).", "r²SCAN+rVV10+SOC single point with density of states (10 atoms, 72 k-points, 576-point k-mesh for the density of states): 47 s on 16 vCPUs (AMD EPYC).", "r²SCAN+rVV10+SOC single point with band energies (10 atoms, 72 k-points, bands at 14 k-points): 16 s on 16 vCPUs (AMD EPYC).", "Together these used 42 vCPU-minutes."]}}